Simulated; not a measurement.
{"material": "amorphous Be₀.₇Si₀.₃O₁.₃ on monolayer WS₂", "family": "amorphous insulators on monolayer channels", "design": {"channel": "WS2", "host": "Be", "guest": "Si", "share": 0.3, "nitrogen": 0}, "what": "one periodic stack of amorphous Be₀.₇Si₀.₃O₁.₃ and monolayer WS₂, with two interfaces", "formula": "Be45W12H8O87S24Si19", "method": "A stack is periodic, with one perfect trigonal prismatic sheet of 12 formula units between the two faces of a film of the insulator. The film was melted and quenched alone by the learned potential PET-MAD, with every mass set to 25 u, and four hydrogens on each face, which extra anions balance (two H₂O in an oxide). Restraints kept it within 21 Å, the anions apart, and each hydrogen on an anion near its face. That potential, with D3's dispersion, laid the sheet on the film and set the stack's height. Then r²SCAN+rVV10 relaxed its atoms for up to about eight steps at Γ, and r²SCAN at one other k-point lined up the sheet and the film's middle by the potentials at their atoms. The insulator's edges are medians over 6 cells of the glass alone, which PET-MAD quenched and r²SCAN relaxed. They are from PBE0 with 1/ε∞ of exact exchange, in one snapshot of PET-MAD's zero-point and 300 K vibrations. The sheet is cut from the 2H crystal, as r²SCAN+rVV10 relaxes that. Its edges are the free sheet's in HSE06, each moved as spin–orbit coupling moves r²SCAN's. The code is our DFT code, but for the crystal, the spin–orbit shifts and the glass's ε∞, which are VASP's.", "check_against_measurements": {"summary": "This method failed its check, against 20 barriers for holes by photoemission on MoS₂ and WS₂ of one or more layers. A change of insulator was 1.31 eV off (root mean square), where 0.5 was allowed and predicting no change gives 1.28. The values were 1.0 eV off, and the worst, one each of TiO₂ and ZnO, 2.5 eV. Three changes of channel on silica were 0.95 eV off, against 0.57. Six conduction edges by internal photoemission were from 0.4 eV too low to 1.4 eV too high. These figures are from before hydrogen was tethered to the anions in the melt. The channel's gap, which the barrier for electrons subtracts, is unchecked, as are the density, the permittivity and the bonds.", "properties": {}}, "caveats": ["The barriers rest on the dipoles of the film's faces, which the potential and the assumed amount of hydrogen set, and the standard errors leave that out. The potential feels no long-range field, and nothing keeps a film unpolarised. So a stack's barriers are for the film's middle, between faces whose own can differ by 2 eV. An insulator that is grown on a sheet may meet it quite differently, and its screening of the sheet's gap isn't included.", "A stack has a gap if r²SCAN gives it over 0.3 eV at its one k-point. The others are averaged in, and the mean is unsound if they are the majority.", "By our own rule, a cell is partly crystallised if its cations' strongest Bragg peak is over half a perfect crystal's. Glassy ones have 0.15 to 0.4 of it, and some lie between.", "The hybrid's gaps of these glasses can miss those of real films by about 2 eV either way. Silica's is 9.9 eV against a measured 8.9 (Afanas'ev and Stesmans, 2000).", "The quick quench leaves defects in some films, such as molecules of water, or silicon with under four anions."], "this_stack": {"electron_barrier_ev": 3.198, "hole_barrier_ev": 3.268, "r2scan_gap_at_one_k_point_ev": 2.465}, "mean_of_all_stacks": {"electron_barrier_ev": 2.734, "hole_barrier_ev": 3.732, "percent_with_a_gap": 100.0}, "partly_crystallised": false, "strongest_bragg_peak_of_the_cations": 0.173, "closest_pair_across_without_hydrogen": {"atoms": "S–O", "angstrom": 2.78}, "hydrogens_on_no_anion": 0, "oxygens_with_two_or_more_hydrogens": 2, "silicons_with_under_four_anions": 0, "quench_ps": 15.0, "structure_from_learned_potential": {"lattice_angstrom": [[10.97, 0.0, 0.0], [-5.485, 9.5, 0.0], [0.0, 0.0, 25.529]], "sites_fractional": [["W", 0.1641, 0.6551, 0.0478], ["S", 0.8314, 0.3198, 0.9869], ["S", 0.8295, 0.3218, 0.1095], ["W", 0.3313, 0.9874, 0.0474], ["S", 0.9977, 0.655, 0.9861], ["S", 0.9967, 0.6549, 0.1085], ["W", 0.1644, 0.1554, 0.0483], ["S", 0.8303, 0.8221, 0.9869], ["S", 0.8301, 0.8198, 0.1091], ["W", 0.3309, 0.4882, 0.0478], ["S", 0.9964, 0.1555, 0.9893], ["S", 0.9978, 0.1546, 0.1101], ["W", 0.4966, 0.8209, 0.048], ["S", 0.163, 0.4871, 0.9875], ["S", 0.1652, 0.4896, 0.1095], ["W", 0.4966, 0.3202, 0.0471], ["S", 0.1634, 0.9888, 0.9866], ["S", 0.1644, 0.9875, 0.1079], ["W", 0.6637, 0.6544, 0.0476], ["S", 0.3291, 0.3207, 0.9864], ["S", 0.3316, 0.3219, 0.1088], ["W", 0.83, 0.9873, 0.049], ["S", 0.4976, 0.655, 0.9863], ["S", 0.4978, 0.6547, 0.1088], ["W", 0.6634, 0.154, 0.0481], ["S", 0.3306, 0.8208, 0.9862], ["S", 0.3303, 0.8214, 0.1091], ["W", 0.8309, 0.4874, 0.0473], ["S", 0.4976, 0.1536, 0.9862], ["S", 0.4965, 0.1547, 0.1088], ["W", 0.9966, 0.8208, 0.0473], ["S", 0.6641, 0.4883, 0.9859], ["S", 0.6637, 0.4868, 0.1077], ["W", 0.9971, 0.322, 0.0494], ["S", 0.6649, 0.9873, 0.9876], ["S", 0.6631, 0.9876, 0.1097], ["Be", 0.3837, 0.6239, 0.8252], ["O", 0.2538, 0.0209, 0.3783], ["O", 0.051, 0.4987, 0.4662], ["O", 0.815, 0.6319, 0.3914], ["O", 0.0358, 0.9459, 0.2181], ["Be", 0.4613, 0.047, 0.4817], ["Be", 0.5037, 0.88, 0.4163], ["Be", 0.7207, 0.7328, 0.5253], ["Be", 0.6436, 0.8756, 0.853], ["O", 0.1514, 0.6434, 0.6995], ["O", 0.8537, 0.0555, 0.3321], ["Be", 0.7471, 0.5934, 0.4463], ["O", 0.2648, 0.5194, 0.5549], ["O", 0.4793, 0.3028, 0.552], ["O", 0.9193, 0.472, 0.6471], ["Be", 0.8426, 0.4305, 0.5957], ["O", 0.3933, 0.3666, 0.7169], ["O", 0.8676, 0.1673, 0.714], ["Be", 0.4734, 0.0459, 0.6624], ["O", 0.2553, 0.5949, 0.8597], ["O", 0.2031, 0.5736, 0.3223], ["Be", 0.676, 0.5866, 0.6177], ["Be", 0.5603, 0.4561, 0.5229], ["O", 0.2146, 0.2507, 0.5342], ["O", 0.1421, 0.76, 0.5045], ["O", 0.1193, 0.2152, 0.7346], ["Si", 0.3806, 0.4225, 0.4301], ["Si", 0.9561, 0.0958, 0.7353], ["O", 0.7877, 0.7332, 0.4702], ["O", 0.6511, 0.5942, 0.5571], ["Be", 0.5794, 0.109, 0.3804], ["O", 0.0692, 0.3159, 0.878], ["Si", 0.3387, 0.0138, 0.323], ["O", 0.629, 0.5939, 0.2138], ["Be", 0.8891, 0.4455, 0.8156], ["O", 0.6019, 0.0459, 0.6774], ["Be", 0.1432, 0.1724, 0.591], ["Be", 0.2416, 0.9805, 0.7269], ["O", 0.6986, 0.8094, 0.3771], ["O", 0.7534, 0.8813, 0.5336], ["Be", 0.0397, 0.6554, 0.7457], ["O", 0.3173, 0.9215, 0.6697], ["O", 0.8453, 0.2871, 0.8296], ["O", 0.6782, 0.0204, 0.8709], ["O", 0.7256, 0.3042, 0.7207], ["O", 0.989, 0.8446, 0.8316], ["Be", 0.9425, 0.2143, 0.3296], ["Be", 0.7678, 0.5646, 0.7729], ["O", 0.0099, 0.7854, 0.5896], ["O", 0.6372, 0.0125, 0.3948], ["O", 0.2339, 0.0899, 0.6898], ["Be", 0.5317, 0.827, 0.6173], ["O", 0.4335, 0.7561, 0.3747], ["Si", 0.6746, 0.3211, 0.4444], ["O", 0.648, 0.4409, 0.6366], ["O", 0.1626, 0.6585, 0.5977], ["Be", 0.3125, 0.663, 0.5821], ["O", 0.552, 0.0632, 0.5314], ["O", 0.0362, 0.5742, 0.8026], ["O", 0.4572, 0.7962, 0.5644], ["O", 0.7225, 0.6976, 0.6595], ["O", 0.0171, 0.3459, 0.3774], ["Si", 0.8002, 0.5145, 0.349], ["O", 0.9673, 0.0243, 0.8935], ["O", 0.6472, 0.0587, 0.7743], ["O", 0.7656, 0.4772, 0.8215], ["Be", 0.3134, 0.1695, 0.5368], ["Si", 0.9148, 0.934, 0.8397], ["O", 0.3584, 0.0429, 0.7718], ["Be", 0.2888, 0.0622, 0.6364], ["O", 0.7823, 0.3031, 0.4822], ["O", 0.4359, 0.4678, 0.4929], ["O", 0.1832, 0.7101, 0.4041], ["O", 0.8054, 0.8112, 0.2732], ["O", 0.6534, 0.4469, 0.4699], ["O", 0.2102, 0.2784, 0.6361], ["Si", 0.747, 0.8413, 0.6814], ["Be", 0.3069, 0.8832, 0.7856], ["Si", 0.4655, 0.4441, 0.7717], ["O", 0.0442, 0.9859, 0.3159], ["Be", 0.1392, 0.6616, 0.4582], ["O", 0.2926, 0.847, 0.3168], ["O", 0.9684, 0.9093, 0.4103], ["Be", 0.1677, 0.6581, 0.8368], ["O", 0.6493, 0.8246, 0.7337], ["O", 0.3736, 0.496, 0.8013], ["O", 0.1387, 0.8305, 0.7529], ["O", 0.5027, 0.1069, 0.3328], ["Si", 0.6955, 0.1426, 0.8326], ["O", 0.9444, 0.5276, 0.3275], ["Be", 0.0742, 0.5767, 0.6483], ["O", 0.286, 0.0569, 0.2716], ["Be", 0.4938, 0.9039, 0.5217], ["O", 0.7448, 0.8194, 0.8394], ["O", 0.3511, 0.2711, 0.4172], ["Si", 0.3122, 0.7745, 0.6911], ["O", 0.9801, 0.0349, 0.5915], ["O", 0.9271, 0.0469, 0.7956], ["Be", 0.3408, 0.1302, 0.4257], ["Be", 0.9377, 0.8775, 0.4688], ["Be", 0.818, 0.4524, 0.6946], ["O", 0.5419, 0.6484, 0.3005], ["Be", 0.1342, 0.0062, 0.2686], ["Be", 0.5451, 0.8695, 0.7627], ["O", 0.7073, 0.292, 0.5824], ["O", 0.9069, 0.9552, 0.6993], ["O", 0.4765, 0.5451, 0.3928], ["Be", 0.625, 0.3534, 0.8311], ["Be", 0.7048, 0.1737, 0.5451], ["Si", 0.0582, 0.6896, 0.5606], ["O", 0.5351, 0.167, 0.4337], ["Be", 0.644, 0.7351, 0.7873], ["O", 0.4589, 0.1601, 0.6348], ["O", 0.2196, 0.0638, 0.5842], ["O", 0.7026, 0.9089, 0.6295], ["O", 0.5199, 0.7711, 0.8164], ["O", 0.403, 0.7311, 0.6538], ["O", 0.924, 0.5282, 0.5468], ["O", 0.9835, 0.3217, 0.2851], ["Be", 0.8143, 0.7841, 0.4007], ["O", 0.6293, 0.5831, 0.7706], ["Si", 0.6824, 0.6507, 0.2728], ["Be", 0.0892, 0.4105, 0.4304], ["O", 0.5784, 0.1944, 0.8413], ["O", 0.4334, 0.8898, 0.4655], ["Si", 0.2771, 0.7232, 0.3549], ["Be", 0.5381, 0.6904, 0.3655], ["O", 0.231, 0.8178, 0.8387], ["Be", 0.091, 0.9747, 0.3713], ["O", 0.7156, 0.5359, 0.3009], ["O", 0.05, 0.9364, 0.5084], ["Be", 0.7306, 0.9644, 0.369], ["Be", 0.1072, 0.8295, 0.8134], ["Be", 0.4502, 0.1674, 0.8032], ["Be", 0.1767, 0.9218, 0.4959], ["O", 0.386, 0.8215, 0.749], ["Si", 0.715, 0.1545, 0.7181], ["O", 0.4831, 0.3252, 0.8057], ["O", 0.3172, 0.0632, 0.4861], ["Si", 0.5698, 0.2987, 0.6026], ["Si", 0.0388, 0.4502, 0.3253], ["Si", 0.2749, 0.4127, 0.5179], ["Si", 0.8207, 0.0007, 0.5773], ["Be", 0.9196, 0.4364, 0.499], ["O", 0.8169, 0.1388, 0.5634], ["Be", 0.0494, 0.9391, 0.5709], ["O", 0.225, 0.4101, 0.4525], ["O", 0.8756, 0.5854, 0.7306], ["O", 0.7265, 0.3687, 0.3836], ["Si", 0.2423, 0.2449, 0.6929], ["Be", 0.8893, 0.9455, 0.3088], ["H", 0.9369, 0.8756, 0.2273], ["H", 0.6297, 0.5113, 0.2017], ["H", 0.4522, 0.5706, 0.2901], ["H", 0.0656, 0.9349, 0.1834], ["H", 0.9852, 0.2983, 0.8572], ["H", 0.004, 0.1248, 0.8883], ["H", 0.0523, 0.3404, 0.9125], ["H", 0.1983, 0.4917, 0.8625]]}, "structure_after_r2scan": {"lattice_angstrom": [[10.97, 0.0, 0.0], [-5.485, 9.5, 0.0], [0.0, 0.0, 25.529]], "sites_fractional": [["W", 0.1878, 0.6479, 0.048], ["S", 0.8547, 0.3131, 0.9868], ["S", 0.8527, 0.314, 0.1101], ["W", 0.3547, 0.98, 0.0477], ["S", 0.021, 0.647, 0.9861], ["S", 0.0205, 0.647, 0.1093], ["W", 0.1877, 0.1478, 0.0487], ["S", 0.8533, 0.8141, 0.9867], ["S", 0.8531, 0.8117, 0.1096], ["W", 0.3542, 0.4803, 0.0481], ["S", 0.0208, 0.1488, 0.989], ["S", 0.021, 0.1474, 0.1109], ["W", 0.5205, 0.8136, 0.0481], ["S", 0.1868, 0.4801, 0.9875], ["S", 0.1889, 0.4823, 0.1102], ["W", 0.5201, 0.3126, 0.0476], ["S", 0.1873, 0.9813, 0.9866], ["S", 0.1876, 0.9793, 0.1088], ["W", 0.6868, 0.6467, 0.0478], ["S", 0.353, 0.3131, 0.9865], ["S", 0.3553, 0.3144, 0.1098], ["W", 0.8542, 0.9801, 0.0491], ["S", 0.5203, 0.6469, 0.9863], ["S", 0.5203, 0.6472, 0.1091], ["W", 0.6874, 0.1466, 0.0482], ["S", 0.3544, 0.8137, 0.9861], ["S", 0.3543, 0.8141, 0.1095], ["W", 0.8544, 0.4802, 0.0477], ["S", 0.5213, 0.1463, 0.9862], ["S", 0.5205, 0.1466, 0.1094], ["W", 0.0199, 0.813, 0.0475], ["S", 0.6872, 0.4799, 0.9862], ["S", 0.6871, 0.4792, 0.1087], ["W", 0.0207, 0.3145, 0.0496], ["S", 0.6889, 0.9799, 0.9874], ["S", 0.6866, 0.9799, 0.1101], ["Be", 0.3762, 0.6319, 0.8246], ["O", 0.25, 0.0187, 0.3787], ["O", 0.0499, 0.4996, 0.4652], ["O", 0.8114, 0.6326, 0.392], ["O", 0.0406, 0.9552, 0.2175], ["Be", 0.4594, 0.0442, 0.4839], ["Be", 0.5005, 0.8772, 0.417], ["Be", 0.7133, 0.7348, 0.5248], ["Be", 0.6337, 0.8843, 0.8537], ["O", 0.1476, 0.6556, 0.6988], ["O", 0.848, 0.056, 0.3318], ["Be", 0.7422, 0.5944, 0.4467], ["O", 0.2452, 0.5067, 0.5511], ["O", 0.4736, 0.3035, 0.5517], ["O", 0.915, 0.4771, 0.6469], ["Be", 0.8383, 0.4303, 0.5954], ["O", 0.389, 0.3686, 0.717], ["O", 0.8631, 0.1736, 0.7178], ["Be", 0.474, 0.0498, 0.6588], ["O", 0.2462, 0.5956, 0.8595], ["O", 0.1968, 0.5725, 0.3226], ["Be", 0.6674, 0.5909, 0.6176], ["Be", 0.553, 0.4569, 0.5227], ["O", 0.2076, 0.2427, 0.5332], ["O", 0.138, 0.7583, 0.5046], ["O", 0.114, 0.2185, 0.733], ["Si", 0.3757, 0.4191, 0.4286], ["Si", 0.9504, 0.0983, 0.7355], ["O", 0.7826, 0.7352, 0.4702], ["O", 0.6423, 0.5967, 0.5566], ["Be", 0.5759, 0.107, 0.3818], ["O", 0.0646, 0.308, 0.875], ["Si", 0.3356, 0.0126, 0.3235], ["O", 0.6329, 0.6007, 0.2129], ["Be", 0.8832, 0.4535, 0.815], ["O", 0.6047, 0.0589, 0.6769], ["Be", 0.1391, 0.1667, 0.5912], ["Be", 0.2207, 0.9964, 0.7373], ["O", 0.6926, 0.8077, 0.3769], ["O", 0.7457, 0.8835, 0.5334], ["Be", 0.0347, 0.6652, 0.7436], ["O", 0.32, 0.9231, 0.661], ["O", 0.84, 0.2957, 0.8295], ["O", 0.6715, 0.0302, 0.8715], ["O", 0.7249, 0.3154, 0.722], ["O", 0.9596, 0.8204, 0.829], ["Be", 0.9351, 0.2149, 0.3292], ["Be", 0.766, 0.578, 0.7731], ["O", 0.0028, 0.7811, 0.5895], ["O", 0.6334, 0.0106, 0.3957], ["O", 0.2276, 0.0896, 0.691], ["Be", 0.5203, 0.8131, 0.6176], ["O", 0.4285, 0.755, 0.3747], ["Si", 0.6686, 0.3228, 0.4434], ["O", 0.6423, 0.4464, 0.6359], ["O", 0.1573, 0.6551, 0.5966], ["Be", 0.2949, 0.6509, 0.5751], ["O", 0.5443, 0.0542, 0.5355], ["O", 0.0301, 0.5844, 0.8019], ["O", 0.4449, 0.7808, 0.5643], ["O", 0.7095, 0.7002, 0.66], ["O", 0.0082, 0.3443, 0.3768], ["Si", 0.7943, 0.516, 0.3488], ["O", 0.9695, 0.0174, 0.8918], ["O", 0.6384, 0.0687, 0.7751], ["O", 0.7616, 0.4873, 0.8209], ["Be", 0.3094, 0.1656, 0.5376], ["Si", 0.9035, 0.926, 0.839], ["O", 0.3402, 0.0537, 0.7789], ["Be", 0.2829, 0.0524, 0.6383], ["O", 0.782, 0.3095, 0.4781], ["O", 0.4269, 0.4651, 0.4919], ["O", 0.1804, 0.7143, 0.404], ["O", 0.8076, 0.8167, 0.2736], ["O", 0.6454, 0.4474, 0.4693], ["O", 0.2094, 0.2774, 0.6348], ["Si", 0.7366, 0.8451, 0.6821], ["Be", 0.2955, 0.8922, 0.7875], ["Si", 0.4606, 0.453, 0.771], ["O", 0.0454, 0.9957, 0.316], ["Be", 0.1355, 0.6617, 0.4576], ["O", 0.2882, 0.8458, 0.3159], ["O", 0.9638, 0.9108, 0.4096], ["Be", 0.1603, 0.6608, 0.8374], ["O", 0.6426, 0.8343, 0.7347], ["O", 0.3677, 0.5079, 0.7977], ["O", 0.1299, 0.8391, 0.754], ["O", 0.4993, 0.1044, 0.3342], ["Si", 0.6891, 0.153, 0.8334], ["O", 0.939, 0.5286, 0.3281], ["Be", 0.0705, 0.5813, 0.6487], ["O", 0.2859, 0.0595, 0.2723], ["Be", 0.4876, 0.8956, 0.5234], ["O", 0.7319, 0.8243, 0.8403], ["O", 0.3526, 0.2695, 0.4169], ["Si", 0.311, 0.7841, 0.6904], ["O", 0.9742, 0.0307, 0.5916], ["O", 0.9268, 0.0433, 0.795], ["Be", 0.3402, 0.1277, 0.4262], ["Be", 0.9342, 0.8788, 0.4682], ["Be", 0.8151, 0.4612, 0.6948], ["O", 0.5406, 0.6533, 0.2987], ["Be", 0.1356, 0.0141, 0.2689], ["Be", 0.5367, 0.8809, 0.7632], ["O", 0.7001, 0.2921, 0.5833], ["O", 0.8984, 0.9598, 0.698], ["O", 0.4696, 0.5427, 0.3913], ["Be", 0.621, 0.3656, 0.8317], ["Be", 0.6923, 0.1627, 0.5536], ["Si", 0.0517, 0.6865, 0.5601], ["O", 0.5311, 0.1648, 0.4352], ["Be", 0.6334, 0.7421, 0.7876], ["O", 0.4541, 0.1662, 0.6359], ["O", 0.2143, 0.059, 0.5852], ["O", 0.6933, 0.9098, 0.629], ["O", 0.5094, 0.7811, 0.8166], ["O", 0.4072, 0.736, 0.6596], ["O", 0.9186, 0.5258, 0.5459], ["O", 0.9756, 0.3221, 0.2844], ["Be", 0.8096, 0.7845, 0.4003], ["O", 0.6241, 0.5925, 0.7702], ["Si", 0.683, 0.6571, 0.272], ["Be", 0.0823, 0.4073, 0.4294], ["O", 0.5735, 0.2064, 0.843], ["O", 0.4325, 0.888, 0.4667], ["Si", 0.2722, 0.7229, 0.3547], ["Be", 0.5323, 0.6887, 0.3641], ["O", 0.2204, 0.8195, 0.8399], ["Be", 0.0887, 0.9778, 0.3714], ["O", 0.714, 0.5415, 0.3005], ["O", 0.0459, 0.9343, 0.5081], ["Be", 0.7259, 0.963, 0.3688], ["Be", 0.0875, 0.8152, 0.8149], ["Be", 0.441, 0.1795, 0.8079], ["Be", 0.1729, 0.9199, 0.4962], ["O", 0.3792, 0.8396, 0.749], ["Si", 0.7117, 0.1645, 0.7195], ["O", 0.4777, 0.3382, 0.808], ["O", 0.3147, 0.0603, 0.4871], ["Si", 0.5635, 0.3029, 0.6032], ["Si", 0.0321, 0.4501, 0.325], ["Si", 0.2632, 0.4022, 0.5154], ["Si", 0.8151, 0.9994, 0.5785], ["Be", 0.9163, 0.4368, 0.4973], ["O", 0.8145, 0.1407, 0.5665], ["Be", 0.0441, 0.9353, 0.571], ["O", 0.2152, 0.3989, 0.45], ["O", 0.871, 0.5958, 0.7294], ["O", 0.714, 0.3683, 0.3819], ["Si", 0.2389, 0.2468, 0.6924], ["Be", 0.8896, 0.951, 0.3083], ["H", 0.9417, 0.8843, 0.2256], ["H", 0.646, 0.5257, 0.1999], ["H", 0.4519, 0.5789, 0.2855], ["H", 0.075, 0.9374, 0.185], ["H", 0.9833, 0.295, 0.8538], ["H", 0.0064, 0.118, 0.8863], ["H", 0.0414, 0.3247, 0.9098], ["H", 0.1914, 0.4921, 0.8615]]}, "definitions": "The barrier for holes is the channel's valence edge less the insulator's, and that for electrons is the insulator's conduction edge less the channel's. By our own rule, the glass's valence edge passes over one filled level for every 20 anions, which in oxides usually puts it 0.2 to 0.7 eV under the highest, and with nitrogen can put it further. Its conduction edge passes over up to as many empty levels that are spread over fewer than ten atoms.", "run_times": ["r²SCAN and HSE06 on the channel in our DFT code, 2 runs (3 to 12 atoms): 22 to 28 s each on 16 vCPUs (AMD EPYC, Intel Xeon).", "melt, quench and vibrations of the glass with PET-MAD, 6 runs (138 atoms): 3,272 to 3,628 s each on 4 vCPUs (AMD EPYC).", "r²SCAN relaxation of the glass in our DFT code, 6 runs (138 atoms): 117 to 315 s each on 16 vCPUs (AMD EPYC).", "levels of the glass in our DFT code, once with HSE06 and twice with dielectric-dependent PBE0, 6 runs (138 atoms): 166 to 280 s each on 16 vCPUs (AMD EPYC, Intel Xeon).", "melt and quench of the film with PET-MAD, 16 runs (159 atoms): 1,668 to 4,202 s each on 4 vCPUs (AMD EPYC, Intel Xeon).", "relaxation of the sheet on the film with PET-MAD and D3, 16 runs (195 atoms): 290 to 954 s each on 4 vCPUs (AMD EPYC, Intel Xeon).", "r²SCAN+rVV10 relaxation of the stack in our DFT code, 16 runs (195 atoms): 58 to 148 s each on 16 vCPUs (AMD EPYC, Intel Xeon)."]}